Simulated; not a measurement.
{"material": "amorphous SiO₂/largely crystalline HfO₂ with an oxide layer of 75% Be and 25% Li", "family": "dipole layers between amorphous silica and largely crystalline hafnia", "design": {"dopant": "Li", "codopant": "Be", "share": 75}, "added_cations_1e14_per_cm2": {"Be": 5.44, "Li": 1.81}, "method": "Learned potentials made this structure. NEP89 quenched the two films, and PET-MAD relaxed them, and then, with every mass set to 25 u, melted the middle of the stack at 5000 K, held it at 3200 K for 4.5 ps, cooled it to 1400 K in 9 ps and then to 100 K, and relaxed it. r²SCAN at 500 eV (PAW, Γ point, dipole correction) then relaxed it for up to 12 steps, towards 0.12 eV/Å. Atoms tagged 0 stayed where the potentials put them, and those tagged 2 moved as one body. The undoped stacks' and crystalline oxides' values were calculated beforehand in the DFT code, with the same PAW files. A threshold shift is the vacuum step of a blank, which is the same stack with a layer of HfO₂, less this stack's.", "check_against_measurements": "This method missed its check: for six elements, differences between mean shifts were 0.32 V off, where 0.25 was allowed and predicting no change gives 0.44. That supports a large change's direction, and not its size. The other quantities are unchecked. No measured shift was compared for Be. No measured shift was compared for Li.", "limits": "There is no silicon channel, gate metal or fixed charge, and the layer was put at the interface by hand. The potentials have no explicit long-range electrostatics. PET-MAD's energies favour large dipoles more than r²SCAN's do, so it probably exaggerates differences between layers. The slab's free faces can set its gap. The melt's height is fixed by an assumed volume for each oxide, which the added thickness mostly repeats.", "note": "This is one small glass. Its step scatters from glass to glass by 0.6 to 1.2 V, depending on the layer, so only the mean of many is a prediction. A state's shares are as the DFT code divides it among the atoms, and another division would give other shares.", "zero_of_the_shifts": "The blank only adds HfO₂ to HfO₂, which should shift nothing, yet its vacuum step lies 0.26 ± 0.05 V from that of the stack with no layer, for an unknown cause. So the zero of these shifts is unsure by about that much, and those from the blank were mostly more negative than the measured ones. This layer's mean shift is negative from the blank and positive from the stack with no layer, so the calculation doesn't show which way it moves a threshold.", "threshold_shift_of_all_cells_V": {"mean": -0.21, "standard_error": 0.079, "cells": 128, "mean_from_the_stack_with_no_layer": 0.055}, "r2SCAN": {"vacuum_step_hafnia_less_silica_eV": 0.336, "slab_gap_eV": 4.094, "highest_filled_state_shares": {"Si": 0.02, "O": 0.94, "Hf": 0.01, "Be": 0.02, "Li": 0.01}, "lowest_empty_state_shares": {"Si": 0.36, "O": 0.54, "Hf": 0.05, "Be": 0.02, "Li": 0.02}, "threshold_shift_V": -0.732, "largest_force_left_eV_per_angstrom": 0.087, "dopants": {"Be": {"effective_coordination_number": 3.44, "oxygen_bond_angstrom": 1.613, "share_of_its_oxygens_on_Si": 0.53, "share_of_its_oxygens_on_Hf": 0.63}, "Li": {"effective_coordination_number": 2.91, "oxygen_bond_angstrom": 1.964, "share_of_its_oxygens_on_Si": 0.83, "share_of_its_oxygens_on_Hf": 0.33}}, "Si_O_Si_bridges": 39, "oxygens_on_one_Si": 18, "O_O_bonds": 0}, "structure_from_the_learned_potentials": {"cell_angstrom": [10.5, 10.5, 28.0], "elements": "Si O O Si Si Si Si O O Si Si O Si O O O O O O Si O O Si O O O O Si O Si O Si O O O O O O Si O O O Si O Si O Si Si O Si O Si Si O O Si O O O O O O O Si O Si O O O O O O O O O O Hf O O O O O O Hf Hf O Hf Hf Hf Hf O Hf O O Hf Hf Hf O O O O O O Hf Hf O O O O O O O Hf O O Hf O O O O O Hf O Hf O O O O O O O Hf O Hf O Hf Hf O O O Hf O Hf Hf Be Li Be O O O Be Be O O Li O Be O Be", "tags": "111001111100101010001101100110101000101010111000011100101001101101110101111211211211111112111211211121221121112122111221211122121221121121112211111111111111111", "positions_angstrom": [[2.091, 2.106, 11.477], [3.543, 5.309, 12.884], [4.631, 7.087, 11.113], [3.596, 3.694, 6.44], [5.059, 10.08, 8.26], [6.05, 5.492, 15.284], [4.738, 8.073, 15.961], [5.007, 8.937, 13.394], [0.869, 3.198, 11.627], [0.464, 6.747, 10.465], [6.963, 6.134, 8.027], [6.933, 4.547, 8.318], [0.267, 9.886, 10.881], [4.485, 0.013, 5.05], [6.843, 5.53, 16.721], [4.47, 0.942, 7.564], [9.909, 6.119, 11.554], [0.477, 1.61, 7.707], [4.698, 9.013, 7.112], [1.615, 8.083, 6.899], [7.178, 5.21, 14.153], [10.348, 6.117, 9.111], [4.222, 6.594, 6.393], [4.94, 4.357, 15.294], [6.375, 2.775, 10.382], [10.227, 4.294, 7.049], [6.672, 10.283, 8.426], [3.213, 6.497, 11.818], [0.99, 4.097, 14.166], [5.058, 1.201, 6.046], [6.814, 2.649, 13.075], [3.952, 9.093, 5.648], [10.045, 0.043, 9.581], [4.401, 7.62, 5.112], [2.312, 8.982, 5.69], [0.42, 6.954, 6.826], [9.853, 7.298, 15.327], [8.428, 6.353, 7.325], [3.081, 3.78, 9.361], [5.656, 6.439, 7.135], [0.57, 8.367, 10.403], [4.059, 3.789, 7.988], [5.638, 8.079, 10.296], [3.035, 2.326, 10.198], [7.512, 3.364, 9.286], [4.502, 2.638, 5.596], [7.608, 0.792, 7.528], [0.862, 3.185, 7.524], [8.03, 2.126, 8.399], [6.506, 9.021, 12.931], [8.239, 0.152, 16.05], [8.779, 4.966, 11.497], [9.959, 5.845, 7.565], [2.048, 3.235, 6.424], [4.938, 1.078, 12.097], [10.395, 0.1, 7.961], [6.593, 7.091, 9.348], [1.39, 3.783, 8.951], [3.802, 5.15, 5.792], [4.703, 9.246, 9.606], [6.628, 8.874, 11.312], [8.996, 0.065, 7.098], [9.443, 4.675, 16.217], [0.118, 3.293, 13.088], [0.916, 9.347, 7.7], [6.012, 2.155, 11.82], [3.838, 4.785, 10.305], [9.114, 4.013, 12.85], [6.688, 1.162, 6.211], [1.931, 6.26, 10.838], [2.917, 7.122, 7.308], [7.283, 10.248, 13.691], [0.59, 6.044, 17.793], [2.752, 2.928, 16.07], [2.843, 10.28, 13.59], [6.702, 0.198, 22.95], [5.503, 5.467, 18.328], [2.804, 2.242, 12.976], [8.632, 5.974, 21.31], [9.135, 7.526, 19.102], [1.226, 3.523, 18.403], [9.896, 3.934, 20.569], [6.273, 3.604, 18.436], [0.879, 4.083, 16.481], [8.693, 8.849, 14.975], [8.663, 5.119, 18.557], [0.882, 0.174, 13.639], [2.476, 6.972, 17.531], [0.092, 2.316, 19.671], [5.23, 5.774, 21.82], [9.029, 10.042, 18.342], [5.565, 2.169, 19.933], [4.742, 7.334, 17.451], [3.543, 9.366, 21.778], [7.09, 9.844, 17.797], [10.262, 5.86, 19.937], [7.569, 7.552, 20.604], [3.864, 2.235, 18.75], [1.434, 0.552, 11.354], [7.513, 7.803, 13.495], [6.615, 4.776, 22.794], [2.267, 5.549, 15.758], [0.335, 7.475, 21.074], [5.462, 9.817, 21.76], [3.77, 1.398, 16.812], [6.221, 8.517, 19.104], [7.376, 2.641, 20.861], [6.178, 6.053, 20.054], [9.187, 2.174, 18.182], [3.503, 7.5, 19.443], [1.954, 2.438, 20.695], [1.336, 8.55, 18.124], [2.707, 0.509, 20.523], [6.028, 7.845, 21.93], [10.169, 9.681, 12.385], [6.645, 1.149, 15.168], [3.57, 5.119, 18.169], [6.348, 0.23, 20.143], [4.588, 4.061, 20.797], [2.178, 0.261, 16.668], [3.476, 6.506, 22.322], [2.814, 3.98, 19.711], [4.645, 1.359, 14.866], [10.378, 0.571, 16.956], [8.511, 9.232, 21.222], [9.855, 0.766, 20.665], [3.619, 10.005, 18.82], [8.867, 2.362, 22.9], [7.871, 8.176, 16.68], [1.803, 5.6, 20.288], [4.423, 1.252, 21.347], [9.165, 6.561, 17.093], [8.702, 3.986, 10.199], [8.145, 0.89, 21.781], [0.172, 2.235, 16.099], [10.182, 9.279, 19.906], [8.269, 4.017, 21.995], [7.582, 2.916, 15.398], [1.023, 0.542, 18.789], [6.076, 1.138, 17.223], [2.426, 7.633, 21.078], [1.421, 9.564, 20.826], [8.074, 3.588, 17.369], [3.115, 4.16, 14.443], [3.865, 1.027, 13.451], [5.504, 5.365, 10.708], [4.581, 8.509, 18.852], [10.3, 1.788, 13.5], [0.004, 9.873, 15.211], [5.415, 6.94, 15.0], [7.321, 6.326, 13.091], [3.503, 8.926, 13.254], [2.688, 7.719, 12.801], [5.558, 9.443, 16.179], [1.891, 7.132, 14.556], [7.334, 5.635, 11.712], [2.149, 9.914, 18.037], [3.108, 8.084, 15.824], [7.7, 3.681, 13.972]]}, "structure_after_r2SCAN": {"cell_angstrom": [10.5, 10.5, 28.0], "elements": "Si O O Si Si Si Si O O Si Si O Si O O O O O O Si O O Si O O O O Si O Si O Si O O O O O O Si O O O Si O Si O Si Si O Si O Si Si O O Si O O O O O O O Si O Si O O O O O O O O O O Hf O O O O O O Hf Hf O Hf Hf Hf Hf O Hf O O Hf Hf Hf O O O O O O Hf Hf O O O O O O O Hf O O Hf O O O O O Hf O Hf O O O O O O O Hf O Hf O Hf Hf O O O Hf O Hf Hf Be Li Be O O O Be Be O O Li O Be O Be", "tags": "111001111100101010001101100110101000101010111000011100101001101101110101111211211211111112111211211121221121112122111221211122121221121121112211111111111111111", "positions_angstrom": [[2.132, 1.94, 11.355], [3.486, 5.049, 12.78], [4.658, 6.966, 11.013], [3.596, 3.694, 6.44], [5.059, 10.08, 8.26], [6.005, 5.131, 15.14], [4.646, 7.666, 15.77], [4.935, 8.725, 13.312], [0.919, 3.039, 11.487], [0.409, 6.708, 10.458], [6.963, 6.134, 8.027], [6.933, 4.547, 8.318], [0.342, 9.834, 10.873], [4.485, 0.013, 5.05], [6.819, 5.125, 16.568], [4.47, 0.942, 7.564], [9.829, 6.101, 11.537], [0.477, 1.61, 7.707], [4.698, 9.013, 7.112], [1.615, 8.083, 6.899], [7.126, 4.87, 14.006], [10.273, 6.092, 9.109], [4.222, 6.594, 6.393], [4.887, 4.008, 15.174], [6.314, 2.733, 10.272], [10.227, 4.294, 7.049], [6.672, 10.283, 8.426], [3.227, 6.184, 11.59], [0.957, 3.703, 14.033], [5.058, 1.201, 6.046], [6.877, 2.402, 12.862], [3.952, 9.093, 5.648], [10.043, -0.015, 9.576], [4.401, 7.62, 5.112], [2.312, 8.982, 5.69], [0.42, 6.954, 6.826], [9.723, 6.784, 15.135], [8.428, 6.353, 7.325], [3.058, 3.783, 9.346], [5.656, 6.439, 7.135], [0.589, 8.305, 10.362], [4.059, 3.789, 7.988], [5.604, 8.023, 10.241], [3.132, 2.344, 10.149], [7.5, 3.35, 9.265], [4.502, 2.638, 5.596], [7.608, 0.792, 7.528], [0.862, 3.185, 7.524], [8.03, 2.126, 8.399], [6.441, 8.778, 12.854], [8.205, -0.295, 15.958], [8.773, 4.884, 11.43], [9.959, 5.845, 7.565], [2.048, 3.235, 6.424], [4.919, 0.891, 11.91], [10.395, 0.1, 7.961], [6.619, 7.092, 9.312], [1.39, 3.783, 8.951], [3.802, 5.15, 5.792], [4.68, 9.215, 9.579], [6.609, 8.792, 11.246], [8.996, 0.065, 7.098], [9.393, 4.12, 16.046], [0.057, 3.046, 12.875], [0.916, 9.347, 7.7], [6.001, 1.968, 11.658], [3.782, 4.855, 10.29], [9.13, 3.888, 12.719], [6.688, 1.162, 6.211], [1.827, 6.072, 10.734], [2.917, 7.122, 7.308], [7.274, 9.946, 13.612], [0.501, 5.539, 17.619], [2.727, 2.473, 15.841], [2.754, 10.06, 13.435], [6.643, -0.356, 22.738], [5.408, 5.007, 18.124], [2.838, 2.031, 12.867], [8.573, 5.42, 21.098], [9.06, 6.985, 18.896], [1.174, 2.962, 18.173], [9.837, 3.38, 20.356], [6.175, 3.143, 18.241], [0.821, 3.526, 16.249], [8.664, 8.406, 14.836], [8.602, 4.585, 18.379], [0.855, 0.13, 13.873], [2.376, 6.459, 17.288], [0.069, 1.772, 19.494], [5.171, 5.22, 21.607], [8.947, 9.529, 18.219], [5.496, 1.645, 19.715], [4.631, 6.84, 17.216], [3.483, 8.812, 21.566], [7.0, 9.35, 17.678], [10.206, 5.306, 19.727], [7.51, 6.998, 20.392], [3.789, 1.691, 18.552], [1.587, 0.424, 11.086], [7.402, 7.507, 13.365], [6.555, 4.222, 22.582], [2.165, 5.086, 15.632], [0.275, 6.921, 20.862], [5.403, 9.263, 21.547], [3.739, 0.95, 16.593], [6.124, 7.95, 18.904], [7.317, 2.087, 20.648], [6.128, 5.494, 19.851], [9.241, 1.684, 17.868], [3.44, 6.93, 19.236], [1.895, 1.883, 20.482], [1.262, 8.071, 17.866], [2.647, -0.045, 20.31], [5.969, 7.291, 21.718], [10.335, 9.618, 12.398], [6.643, 0.748, 15.085], [3.497, 4.594, 17.965], [6.288, -0.324, 19.93], [4.529, 3.507, 20.584], [2.222, -0.236, 16.442], [3.416, 5.952, 22.11], [2.76, 3.448, 19.488], [4.676, 0.989, 14.687], [10.255, 0.041, 16.841], [8.452, 8.678, 21.009], [9.796, 0.212, 20.453], [3.558, 9.436, 18.634], [8.808, 1.807, 22.687], [7.816, 7.728, 16.52], [1.744, 5.046, 20.075], [4.363, 0.698, 21.134], [9.07, 6.052, 16.897], [8.742, 3.922, 10.121], [8.085, 0.336, 21.568], [0.292, 1.522, 15.658], [10.119, 8.713, 19.73], [8.209, 3.463, 21.783], [7.517, 2.534, 15.241], [1.002, 0.033, 18.567], [6.076, 0.716, 17.126], [2.366, 7.079, 20.865], [1.362, 9.01, 20.614], [7.991, 3.092, 17.226], [3.094, 3.8, 14.255], [3.861, 0.737, 13.279], [5.581, 5.297, 10.57], [4.478, 7.974, 18.645], [10.143, 1.551, 13.156], [-0.042, 9.382, 15.119], [5.39, 6.577, 14.804], [7.184, 6.04, 12.994], [3.416, 8.682, 13.094], [2.717, 7.429, 12.605], [5.459, 9.026, 16.087], [1.935, 6.757, 14.244], [7.276, 5.453, 11.589], [2.124, 9.41, 17.796], [3.028, 7.638, 15.596], [7.668, 3.354, 13.846]]}, "run_times": ["melt and quench of 2 cells with the learned potential PET-MAD, 64 runs (159 atoms): 2,230 to 5,603 s each on 4 vCPUs (AMD EPYC, Intel Xeon).", "r²SCAN relaxation, 128 runs (159 atoms): 107 to 1,411 s each on 16 vCPUs (AMD EPYC, Intel Xeon).", "HSE06 single point, 4 runs (159 atoms): 487 to 757 s each on 16 vCPUs (AMD EPYC, Intel Xeon)."]}